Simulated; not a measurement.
{"formula": "Hf7ZrO16", "space_group": "P1", "property": "point defect", "of": {"defect": "Zr on Hf's site", "site": ["Hf", "1a", 0.0167, 0.0165, 0.4999]}, "method": {"name": "DD-RSH-CAM supercell at one k-point, with the atoms held where r²SCAN left them after a search in PBEsol, and corrected for its size", "program": "VASP 6.6.1, with our DFT code for the band gap and the permittivities, and pydefect 0.10.1 for the correction", "known_error": "This sort of defect wasn't checked systematically, but donors' levels deeper than 0.1 eV were 0.4 eV from measured ones on average, and anion vacancies' 0.2 eV."}, "notes": ["Where Zr has a partly filled d or f shell, its levels are less sure, since its structures and spins are r²SCAN's, and a hybrid too can misplace such a shell.", "An electron that might trap itself beside it wasn't sought. This Zr has no valence electron left to give once the defect's charge is 0, so at +2 the further holes are on the host's atoms, some of which may have formed a new bond. Only the nearest neighbours are listed, so longer bonds may be left out.", "The remaining notes are on the crystal's structure and ground state.", "The gap in r²SCAN is typically 20 to 30% too narrow, by our tests."], "caution": "Some of these results are doubtful; see the notes after them.", "values": {"host_band_gap_eV": 6.95, "stable_charges": null, "transition_levels": [{"charges": "+2/0", "above_valence_band_eV": null, "below_conduction_band_eV": null}]}, "structure": {"cell": {"a": 7.137, "b": 7.146, "c": 7.276, "alpha": 119.25, "beta": 119.16, "gamma": 90.33}, "sites": [["Hf", "1a", 0, 0, 0], ["Hf", "1a", 0.0167, 0.0165, 0.4999], ["Hf", "1a", 0.0326, 0.5323, 0.5653], ["Hf", "1a", 0.0493, 0.5493, 0.065], ["Hf", "1a", 0.4997, 0.4991, 0.0001], ["Hf", "1a", 0.5324, 0.0313, 0.5646], ["Hf", "1a", 0.5497, 0.0486, 0.0646], ["Zr", "1a", 0.5174, 0.5161, 0.5013], ["O", "1a", 0.0004, 0.8604, 0.6645], ["O", "1a", 0.1216, 0.3709, 0.7642], ["O", "1a", 0.1782, 0.928, 0.3012], ["O", "1a", 0.1861, 0.5481, 0.398], ["O", "1a", 0.3207, 0.1787, 0.1639], ["O", "1a", 0.3693, 0.7268, 0.8975], ["O", "1a", 0.389, 0.1384, 0.8005], ["O", "1a", 0.4096, 0.6602, 0.2634], ["O", "1a", 0.5011, 0.359, 0.6654], ["O", "1a", 0.6224, 0.8726, 0.7653], ["O", "1a", 0.6784, 0.4272, 0.2992], ["O", "1a", 0.6877, 0.0481, 0.3991], ["O", "1a", 0.8202, 0.6811, 0.1643], ["O", "1a", 0.8688, 0.2279, 0.8988], ["O", "1a", 0.8918, 0.6402, 0.802], ["O", "1a", 0.9104, 0.1598, 0.2646]], "relaxed_in": "r²SCAN", "starting_structure": "an ordered model of a disordered alloy, made by putting other elements into a structure from the Materials Project or the Crystallography Open Database and relaxing it with the learned potential PET-OMat"}, "ground_state": {"method": "r²SCAN", "program": "our DFT code", "energy_above_hull_meV_per_atom": 20, "magnetic_order": "none"}, "notes_on_the_results": {"notes": ["Charges from +2 to −2 were calculated, in a supercell of 96 atoms whose images lie 10.1 Å apart. There, at one mean-value k-point, away from Γ, VASP relaxed 17 defect structures with PBEsol, and then, with r²SCAN, the best at each charge that the defect held. A relaxation stops, often at its first step in the second functional, once it is predicted to gain under 4 meV more in the first or 8 meV in the second, and that gain is counted. One that runs out of steps may have up to 50 meV left. The size correction (after Kumagai and Oba) uses a static permittivity of 20 to 24 by axis. Of three sites it is on the one that is lowest at a charge of 0, by 0.00 and 0.00 eV in PBEsol. Its other charges were started only there, and on another site its levels may differ. Of the seven sites that Hf has, only three were calculated.", "VASP then ran DD-RSH-CAM on three of the defect's structures and on the perfect cell, with the atoms held. Those are the states that were stable in r²SCAN or might become so, and the hybrid hasn't tested any other charge. The valence-band top is the perfect cell's highest level, moved by r²SCAN's step from its k-point to the true top, and the gap of 7.0 eV is DD-RSH-CAM's by our DFT code. These values leave out spin–orbit coupling, which narrows the ground state's gap by 0.04 eV. DD-RSH-CAM's share of exact exchange falls from 100% at short range to 21% at long range, which is the inverse of the crystal's electronic permittivity, and is half way between at 0.3 Å. Where a band edge is made of d levels whose shell isn't full, DD-RSH-CAM's gap can be far too wide: by 1 to 3 eV in the monoxides from MnO to NiO (Liu et al., 2020, J. Phys.: Condens. Matter 32, 015502). In our tests it is 0.7 eV too wide in TiO₂, whose shell is empty, and in LiCoO₂, whose cobalt has no moment, it is 6.5 eV where HSE06 gives 4.2.", "The study in r²SCAN has these doubts. A hole traps itself beside it by 0.55 eV, and in the perfect crystal by 0.54 eV, so the defect hardly binds it, and the energy and levels at a charge of +1 aren't counted. Whether a charge more positive than 0 is stable isn't known, since that turns on an energy that this method can't give. The hybrid ran only on its structures, so a level beside a charge of +1 isn't settled here either.", "As the Fermi level rises through the gap, the defect's charge seems to go from +2 to 0. (+2/0) isn't settled, and came out 1.33 eV above the valence-band top and 5.62 eV below the conduction-band bottom. It takes more than one electron at once (negative U), and there the charge +1 lies 0.15 eV higher. No negative state was found to be stable in the gap.", "Counting from the valence-band top, the study from r²SCAN's energies, in HSE06's gap of 5.9 eV, has (+2/+1) unsettled at 0.38 eV; (+1/0) at 0.55 eV. That puts (+1/0) 5.35 eV below HSE06's conduction-band bottom. That study's energy at a charge of +1 isn't plain r²SCAN's, whose self-interaction tends to spread a carrier. The trapped hole's energy is taken from its orbital, as calculated in the same structure without that carrier. Not all of that study's levels are settled.", "At a charge of 0, it has 7 O at 2.04 to 2.28 Å, where Hf had 7 O at 2.03 to 2.25 Å. At a charge of +2, it has 7 O at 2.00 to 2.30 Å, where Hf had 7 O at 2.03 to 2.25 Å, and lies 0.3 Å off the site, and one O atom has moved 0.9 Å off its site.", "At a charge of +2, DD-RSH-CAM leaves a force of 1.5 eV/Å, net of any in the perfect cell, on an atom, so that state might gain up to some tenths of an eV by relaxing. With self-interaction taken out, the study in r²SCAN traps a hole 0.55 eV from the valence-band top, at a charge of +1. Methods can differ by half an eV or more on such a carrier, even on one structure."]}, "run_times": {"this_property": ["Our DFT code, r²SCAN DFPT permittivity and Born charges with their ground state (24 atoms, 48 k-points, 48-point k-mesh for the density and further k-points of its own for the field's response): 5 s on one H100 GPU.", "Our DFT code, RPA@r²SCAN dielectric matrix at one q-point with its ground state (24 atoms, 4 k-points, 1,117 empty bands, 150 eV screening cutoff): 52 s on 16 vCPUs (AMD EPYC).", "Our DFT code, DD-RSH-CAM single point (24 atoms, 3×3×3 k-mesh): 3.0 min on 16 vCPUs (AMD EPYC).", "Our DFT code, DD-RSH-CAM's screened stand-in single point with band energies (24 atoms, 3×3×3 k-mesh, bands at 3 k-points): 3.6 min on 16 vCPUs (Intel Xeon).", "Our DFT code, r²SCAN single point (24 atoms, 48 k-points): 9 s on 16 vCPUs (AMD EPYC).", "Our DFT code, HSE06 single point with band energies (24 atoms, 3×3×3 k-mesh, bands at 3 k-points): 2.9 min on 16 vCPUs (AMD EPYC).", "Our DFT code, r²SCAN single point with band energies (24 atoms, 4×4×4 k-mesh, bands at 4 k-points): 17 s on 16 vCPUs (AMD EPYC).", "Our DFT code, r²SCAN DFPT Γ-point phonons, permittivity and Born charges with their ground state (24 atoms, 48 k-points, 48-point k-mesh for the density and further k-points of its own for the field's response): 2.4 min on 16 vCPUs (AMD EPYC).", "pydefect, finite-size charge corrections, 21 runs: 2 to 4 s each on 4 vCPUs, summing to 49 s.", "Its runs, timed or not, include those on the perfect crystal, and the semilocal search for the defect's structures."]}}